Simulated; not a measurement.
{"formula": "Ca2Au3Ga2", "space_group": "Cmcm", "property": "electric field gradients and quadrupole couplings", "method": {"name": "r²SCAN", "program": "dft", "known_error": "These runs use's own PAW data, which differ from the ground state's."}, "notes": ["The gradients are for atoms at rest. Vzz is the tensor's principal value of largest size. A coupling is the size of eQVzz/h, for the isotope's tabulated quadrupole moment Q (Stone, IAEA, INDC(NDS)-0833, 2021). A site's number counts its element's sites in the structure's order.", "Spin–orbit coupling is left out, which can move the gradients at and beside Au. In our tests it moved some heavy elements' by next to nothing, and Bi's in Bi₂Se₃ by over half."], "caution": "Some of these results are doubtful; see the notes after them.", "structure": {"cell": {"a": 4.235, "b": 19.255, "c": 7.352}, "sites": [["Ca", "4c", 0, 0.0539, 0.25], ["Ca", "4c", 0, 0.8457, 0.25], ["Au", "4c", 0, 0.2222, 0.25], ["Au", "8f", 0, 0.4337, 0.0555], ["Ga", "8f", 0, 0.3064, 0.5548]], "relaxed_in": "r²SCAN", "starting_structure": "a calculated one from the Alexandria database"}, "values": {"sites": {"Ca1": {"Vzz_1e21_V_per_m2": 1.19, "asymmetry": 0.05, "isotope": "43Ca", "quadrupole_coupling_size_MHz": 1.17, "highest_NQR_line_MHz": 0.251}, "Ca2": {"Vzz_1e21_V_per_m2": 1.9, "asymmetry": 0.9, "isotope": "43Ca", "quadrupole_coupling_size_MHz": 1.87, "highest_NQR_line_MHz": 0.366}, "Au1": {"Vzz_1e21_V_per_m2": 21.5, "asymmetry": 0.83, "Vzz_axis": "along b", "isotope": "197Au", "quadrupole_coupling_size_MHz": 284, "highest_NQR_line_MHz": 158}, "Au2": {"Vzz_1e21_V_per_m2": -30.9, "asymmetry": 0.86, "Vzz_axis": "along b", "isotope": "197Au", "quadrupole_coupling_size_MHz": 408, "highest_NQR_line_MHz": 228}, "Ga": {"Vzz_1e21_V_per_m2": 5.13, "asymmetry": 0.27, "isotope": "69Ga", "quadrupole_coupling_size_MHz": 21.2, "highest_NQR_line_MHz": 10.7}}}, "ground_state": {"method": "r²SCAN", "program": "dft", "energy_above_hull_meV_per_atom": 17, "magnetic_order": "none"}, "notes_on_the_results": {"notes": ["By Löwdin's projections in the DFT code, Au1's d orbitals hold 9.55 electrons, and dxy + dx²−y² − (dxz + dyz)/2 − dz² is −0.08, with z along the axis of Vzz; Au2's d orbitals hold 9.68 electrons, and dxy + dx²−y² − (dxz + dyz)/2 − dz² is +0.05, with z along the axis of Vzz. These counts move charge from anions to cations, so they compare only between sites with like neighbours, and to about 0.03 electron. A positive imbalance makes Vzz more positive, but uneven p orbitals, which aren't counted, often outweigh it.", "The gradient at Au1 and Au2 is less sure than the known error says. Those of linear gold(I) were 11 to 38% too small, and those of square-planar gold(III) up to 1.9 mm/s off, most of all where the measured one is near zero.", "At Ca1, Ca2 and Ga, a coarser mesh of k-points may change the gradient by up to a quarter, or by 0.04 × 10²¹ V/m² where it is small.", "Where the asymmetry is near 1, Vzz's sign and axis say little."]}, "run_times": {"this_property": ["r²SCAN single point with electric field gradients (14 atoms, 756 k-points): 3.1 min on 4 vCPUs (Intel Xeon).", "r²SCAN single point with electric field gradients on a coarser k-mesh as a check (14 atoms, 320 k-points): 1.9 min on 4 vCPUs (Intel Xeon).", "r²SCAN single point (14 atoms, 320 k-points): 19 s on 16 vCPUs (AMD EPYC).", "Together these used 25 vCPU-minutes."]}}